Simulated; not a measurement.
{"formula": "WMo3Se8", "space_group": "P-6m2", "property": "refractive index and optical absorption", "method": {"name": "r²SCAN with spin–orbit coupling, by independent particles, with the shift that would give HSE06's gap without the coupling, and without excitons, local fields or phonons", "program": "dft", "known_error": "In our tests it missed 15 measured gaps of compounds of Tl, Pb or Bi by 0.4 eV on average, mostly too low, and eight refractive indices were 4% too high."}, "notes": ["Each transition is smeared by 0.1 eV, which limits how well an onset is placed.", "Local fields would lower the index and the absorption most for light polarised perpendicular to its layers. In our tests on four layered semiconductors, that index less the one within the layers was 0.2 to 0.6 too high, so a large birefringence may be half the real one, and a small one many times too small or of the wrong sign.", "The onsets share the error of HSE06's gap. In our tests on 150 semiconductors to which it gave 1 to 4 eV, HSE06 missed the measured gap by 0.3 eV on average, and was up to about 1 eV too narrow in ionic ones."], "caution": "Some of these results are doubtful; see the notes after them.", "structure": {"cell": {"a": 3.304, "c": 26.215}, "sites": [["W", "1a", 0, 0, 0], ["Mo", "1b", 0, 0, 0.5], ["Mo", "2h", "1/3", "2/3", 0.2502], ["Se", "2g", 0, 0, 0.187], ["Se", "2g", 0, 0, 0.3135], ["Se", "2h", "1/3", "2/3", 0.0635], ["Se", "2h", "1/3", "2/3", 0.4368]], "relaxed_in": "r²SCAN+rVV10", "starting_structure": "an ordered model of a disordered alloy, made by putting other elements into a structure from the Materials Project or the Crystallography Open Database and relaxing it with the learned potential PET-OMat"}, "values": {"refractive_index_at_long_wavelengths": 3.56, "electronic_permittivity": 12.7, "refractive_index_at_589_nm": 4.35, "refractive_index_at_589_nm_by_polarisation": {"across c": 4.77, "along c": 3.38}, "birefringence_at_long_wavelengths": 0.744, "birefringence_at_589_nm": 1.389, "abbe_number": null, "onset_of_direct_absorption_at_1_per_μm_eV": 1.7, "onset_above_band_gap_eV": 0.36, "onset_of_direct_absorption_at_10_per_μm_eV": 2.04, "direct_absorption_at_589_nm_per_μm": 12, "efficiency_of_an_ideal_solar_cell_0.5_μm_thick_by_direct_absorption_percent": 22.1}, "ground_state": {"method": "r²SCAN+rVV10", "program": "dft", "energy_above_hull_meV_per_atom": 0, "magnetic_order": "none"}, "notes_on_the_results": {"notes": ["Every transition is moved up by 0.32 eV, which without the coupling would make the least direct gap 1.69 eV, as in HSE06. The coupling narrows r²SCAN's least direct gap by 0.25 eV, to 1.12 eV, which the shift makes 1.44 eV. It narrows r²SCAN's band gap by 0.04 eV, and the same change turns the 1.38 eV in HSE06 into 1.33 eV.", "Some polarisation reaches 1 per μm at 1.68 eV, and at 2.41 eV all of them do, a spread of 0.73 eV. By axis, it is first reached at 1.68 eV across c and 2.41 eV along c.", "Up to 8 eV, the mean ε₂, smoothed, has peaks of 18 at 3.3 eV and 15 at 5.1 eV.", "Light of 589 nm lies above the direct gap, so the index there is the real part of a complex one, which we haven't tested and which can change fast with the wavelength. The mean index rises by 0.4128 from 656 to 486 nm, for an Abbe number of 8.1, which doesn't count, since the crystal absorbs at or near those wavelengths.", "Sunlight (AM1.5G) offers 35.2 mA/cm² above the band gap of 1.33 eV, of which a film 500 nm thick on a mirror, with no reflection at its front, absorbs 23.3 by direct transitions. With only the radiative loss of a perfect absorber with that gap, a film's efficiency would be 22.1%.", "Without the coupling, by the same functional and shift, absorption would reach 1 per μm at 1.78 eV, which is 0.40 eV above its band gap of 1.38 eV; the spread between polarisations would be 0.75 eV; at 589 nm the absorption would be 13 per μm and the index 4.34; a film's efficiency would be 20.5%.", "The remaining notes are on the crystal's structure and ground state.", "At its size, the gap in r²SCAN+rVV10 is typically 20 to 40% too narrow, by our tests, and can be under half the real one."]}, "run_times": {"this_property": ["r²SCAN single point, 2 runs (12 atoms): 9 s (49 k-points) and 25 s (242 k-points) on 4 vCPUs (AMD EPYC).", "r²SCAN single point with band energies, 2 runs (12 atoms, 49 k-points): 15 s (bands at 18 k-points) and 27 s (bands at 47 k-points) on 4 vCPUs (AMD EPYC).", "HSE06 single point with band energies (12 atoms, 64 k-points, bands at 4 k-points): 43 s on 16 vCPUs (AMD EPYC).", "HSE06 single point (12 atoms, 64 k-points): 29 s on 16 vCPUs (AMD EPYC).", "r²SCAN+SOC single point with band energies (12 atoms, 49 k-points, with a search for the band edges over many further k-points): 16 s on 16 vCPUs (AMD EPYC).", "r²SCAN+SOC single point with independent-particle optics (12 atoms, 200 k-points, 12,800-point k-mesh for the optics, 136 empty bands): 58 min on 32 vCPUs (Intel Xeon).", "r²SCAN single point with independent-particle optics (12 atoms, 200 k-points, 12,800-point k-mesh for the optics, 68 empty bands): 16 min on 16 vCPUs (Intel Xeon).", "r²SCAN single point with independent-particle optics (12 atoms, 162 k-points, 68 empty bands): 18 min on 4 vCPUs (Intel Xeon).", "Together these used 37 vCPU-hours."]}}